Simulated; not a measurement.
{"formula": "LiPSe2", "space_group": "Cc", "property": "spin–orbit splittings at the band edges", "method": {"name": "r²SCAN with spin–orbit coupling", "program": "dft", "known_error": "In our tests on 11 semiconductors with no atom heavier than tellurium, r²SCAN's split-off energies were typically 5% under the measured ones (in Carrier and Wei, arXiv:cond-mat/0403409), while its gaps are usually too narrow, and its spin splittings have had only one test against measurement (Sakano et al., arXiv:1205.3005)."}, "notes": ["The bands, and so the gap, were made self-consistent with spin–orbit coupling, with no atom moved.", "Coordinates of k are in the reciprocal axes of the conventional cell.", "The remaining notes are on the crystal's structure and ground state.", "The gap in r²SCAN is typically 20 to 30% too narrow, by our tests."], "structure": {"cell": {"a": 12.273, "b": 5.597, "c": 5.513, "beta": 112.18}, "sites": [["Li", "4a", 0, 0.2253, 0], ["P", "4a", 0.2099, 0.2935, 0.6586], ["Se", "4a", 0.0152, 0.2671, 0.518], ["Se", "4a", 0.2534, 0.3043, 0.2802]], "relaxed_in": "r²SCAN", "starting_structure": "a calculated one, made by putting other elements into a structure from the Materials Project or the Crystallography Open Database and relaxing it with the learned potential PET-OMat"}, "values": {"r²SCAN_gap_without_the_coupling_eV": 1.12, "r²SCAN_gap_with_the_coupling_eV": 1.09, "valence_top_at": "near k = (0.37, 0.54, −0.35)", "conduction_bottom_at": "near k = (0, 0.52, 0)", "valence_spin_splitting_meV": 27, "conduction_spin_splitting_meV": 16}, "ground_state": {"method": "r²SCAN", "program": "dft", "energy_above_hull_meV_per_atom": 71, "magnetic_order": "none"}, "notes_on_the_results": {"notes": ["Without the coupling, neither edge is a threefold level that lies clear of the other bands, so no split-off energy is given.", "Spins at the valence edge: the band's two branches lie 27 meV apart. The edge lies 0.180 Å⁻¹ from the zone-boundary point k = (0.5, 0.5, −0.5), where time reversal makes them meet, and 76 meV higher than the band there. That is more than the splitting, so the edge has been moved by something else, and no linear coefficient describes it. Close to that point the band's branches part by 2αk, with α of 0.14 eV Å along [1 0 2], 0.08 roughly along [1 −3 −2], and next to nothing at right angles to both, which doesn't count as the edge's.", "Spins at the conduction edge: the band's two branches lie 16 meV apart, with their spins roughly along [1 0 −3]. The edge is a valley away from the k-points at which time reversal makes them meet, so it has no linear coefficient. Of such points the band comes nearest to the edge at the zone-boundary point k = (0.5, 0.5, 0), 55 meV higher, near which its branches part by 2αk, with α of 0.12 eV Å roughly along [0 1 0], 0.06 roughly along [1 0 3], and next to nothing at right angles to both."]}, "run_times": {"this_property": ["r²SCAN+SOC single point with band energies (8 atoms, 48 k-points, with a search for the band edges over many further k-points): 22 s on 16 vCPUs (Intel Xeon)."]}}